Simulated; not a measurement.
{"formula": "Co3Ge", "space_group": "Pm-3m", "property": "magnetocrystalline anisotropy and orbital moments", "method": {"name": "r²SCAN with spin–orbit coupling, by second variation with a local stand-in for r²SCAN's exchange–correlation kernel in the spins' response", "program": "dft", "known_error": "We haven't tested its orbital moments against measurements."}, "notes": ["Orbital moments are means over a site's atoms, within atomic spheres, in second variation, and positive where parallel to the atom's spin.", "The finest k-mesh has 864 points, with 39 empty bands and a smearing of 0.1 eV.", "The remaining notes are on the crystal's structure and ground state.", "r²SCAN puts the magnetic metals Cr, Fe and Co too low in energy beside many of their compounds, so one that has been made can seem unstable, most of all where that element is among its competing phases.", "r²SCAN can give a metal moments that are too large, or that the real one lacks, and can choose the wrong order."], "values": {"anisotropy_constant_MJ_per_m3": null, "spin_magnetisation_T": 1.22, "orbital_moments_μB": {"spins along a": {"Co": 0.062}}}, "structure": {"cell": {"a": 3.594}, "sites": [["Co", "3c", 0, 0.5, 0.5], ["Ge", "1a", 0, 0, 0]], "relaxed_in": "r²SCAN", "starting_structure": "a calculated one from the Open Quantum Materials Database"}, "ground_state": {"method": "r²SCAN", "program": "dft", "energy_above_hull_meV_per_atom": 111, "magnetic_order": "ferromagnetic"}, "notes_on_the_results": {"notes": ["Spin–orbit coupling is added to the collinear state by second variation. In r²SCAN the spin moments within atomic spheres are Co 1.69 μB.", "The crystal and its order are cubic, so to second order in the coupling no direction is favoured. The fourth-order constant that is left isn't calculated. In a metal it is usually some hundredths of a MJ/m³, but can be much more where an atom has a large orbital moment.", "The remaining notes are on the crystal's structure and ground state.", "Another structure of this formula, one built by analogy with a form of Fe₃Ge, in space group Fm-3m, lies 77 meV per atom below the crystal."]}, "run_times": {"this_property": ["r²SCAN single point with force-theorem magnetic anisotropy (4 atoms, 864 k-points, spin-polarised): 38 s on 4 vCPUs (Intel Xeon)."]}}